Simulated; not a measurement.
{"material": "amorphous In₈₃Si₁₇ oxide", "nominal_atomic_percent": {"In": 32.11, "O": 61.32, "Si": 6.58}, "how_its_cells_were_made": "The learned potential PET-MAD-S 1.6 cooled 6 melts of about 100 atoms (starting temperature 3100 to 3600 K) at 73 to 230 K/ps, with its pressure corrected to DFT's, to 45% of their starting temperature, and then to 300 K in a few ps. VASP, in r²SCAN+rVV10 without spin, then relaxed each glass's atoms and volume at 0 K. Springs kept the hot anions from pairing. So fast a quench leaves more disorder than a real glass has, and the composition may really crystallise or unmix.", "cell": "Number 2 of 6. One cell's values scatter about the glass's.", "atoms_in_the_cell": {"In": 32, "O": 60, "Si": 6}, "structure": {"method": "A learned potential's quench, last relaxed in r²SCAN+rVV10 by our DFT code.", "cubic_cell_side_angstrom": 10.876, "positions_angstrom": {"In": [[4.92, 3.02, 5.28], [5.74, 0.93, 7.52], [2.53, 5.62, 6.09], [5.65, 5.16, 7.33], [6.81, 0.77, 4.04], [4.11, 10.31, 2.7], [8.49, 4.81, 8.97], [2.21, 5.15, 9.14], [5.63, 10.03, 10.66], [0.05, 3.58, 6.61], [10.35, 7.5, 10.36], [5.59, 8.86, 5.7], [2.8, 7.91, 0.43], [4.47, 5.97, 3.38], [1.6, 4.87, 1.4], [2.14, 1.02, 6.28], [1.92, 10.12, 9.0], [9.32, 6.37, 3.21], [7.19, 1.7, 0.43], [1.33, 7.78, 3.2], [3.59, 2.25, 9.18], [10.36, 7.17, 6.73], [6.98, 3.81, 2.59], [10.21, 10.69, 6.29], [1.2, 0.09, 1.19], [0.25, 2.1, 9.53], [5.25, 5.12, 0.03], [4.65, 7.78, 8.61], [7.82, 8.48, 8.11], [9.92, 1.93, 3.68], [9.31, 9.68, 3.09], [4.16, 2.4, 1.63]], "O": [[9.57, 9.07, 1.02], [9.43, 9.27, 9.36], [9.26, 8.89, 6.55], [0.74, 2.89, 2.96], [2.95, 2.27, 4.81], [3.72, 9.31, 9.85], [5.59, 7.69, 3.96], [6.38, 8.44, 9.6], [1.29, 6.3, 10.57], [5.55, 1.19, 9.57], [3.03, 3.98, 2.81], [9.85, 3.28, 8.36], [5.39, 0.54, 1.35], [0.15, 3.66, 0.38], [7.66, 4.57, 6.99], [9.03, 4.41, 2.25], [7.76, 7.35, 2.35], [9.16, 5.99, 5.3], [10.76, 0.21, 2.74], [4.96, 10.54, 4.55], [1.64, 10.01, 5.49], [0.26, 6.23, 2.27], [8.0, 1.85, 2.55], [6.99, 4.65, 4.49], [5.87, 3.22, 0.76], [6.5, 1.8, 5.84], [7.22, 9.68, 3.21], [5.44, 2.48, 3.37], [5.81, 5.49, 1.97], [1.29, 8.37, 7.53], [1.81, 3.22, 8.31], [3.98, 6.59, 10.25], [0.75, 5.56, 7.26], [10.35, 8.14, 4.02], [2.19, 7.47, 5.13], [3.63, 5.94, 7.8], [8.49, 3.28, 10.75], [2.37, 9.24, 2.12], [6.63, 9.99, 7.11], [2.89, 6.59, 2.19], [2.79, 1.01, 2.21], [9.31, 5.69, 10.84], [1.09, 9.04, 10.63], [6.45, 5.19, 9.27], [1.4, 4.33, 4.98], [4.75, 3.18, 7.45], [3.52, 0.62, 7.73], [2.04, 1.07, 10.25], [6.12, 7.25, 7.06], [0.29, 1.69, 5.63], [0.56, 0.44, 7.93], [5.34, 8.69, 1.6], [9.3, 3.43, 5.19], [9.23, 6.78, 8.47], [3.34, 3.85, 10.71], [8.9, 0.3, 4.71], [7.75, 10.71, 10.77], [10.26, 0.59, 10.79], [4.39, 5.1, 5.26], [3.76, 8.77, 6.79]], "Si": [[9.28, 10.17, 10.7], [2.23, 8.71, 6.24], [6.51, 8.28, 2.69], [9.52, 4.25, 0.69], [8.25, 4.62, 5.49], [1.99, 3.24, 3.89]]}}, "density": {"method": "The volume that VASP's r²SCAN+rVV10 gave after the learned potential's quench.", "known_error": "It was 4% from the measured density (root mean square) in 45 oxide glasses and dense films.", "g_per_cm3": 6.2}, "thermal_conductivity": {"method": "Calculated by the harmonic theory of Allen and Feldman, in r²SCAN+rVV10 without spin, by our plane-wave PAW DFT code. That relaxed the cell's atoms again at its volume, to 0.003 eV/Å, and found its force constants by perturbation theory, at 500 eV and Γ. They were interpolated to 4×4×4 wavevectors, with the long-ranged forces of the Born charges. A mode's diffusivity sums its couplings to the others by the heat flux, and we gave that sum's delta function a Gaussian's standard deviation of 1.1 meV, which is four spacings of the lower half of the modes. The modes have Bose–Einstein statistics, and the structure is frozen at every temperature. Anharmonicity, the long free paths of sound waves, any electrons' heat and a film's interfaces are left out.", "known_error": "It usually reads low, and it failed its check on films. For about 55 bulk oxide glasses at room temperature, it gave a median 0.8 of the measured value, and 0.65 to 1.1 for eight in ten. About a quarter of those were measured as diffusivities, which we multiplied by our own heat capacities. For 19 oxide and nitride films the median was 0.8 too, but that range was 0.5 to 1.6, and it predicted the changes between one laboratory's films no better than assuming none. In–Zn and In–Ga–Zn oxides read 0.45 to 0.75, and no oxide of Hf or Zr could be checked. Other temperatures are nearly unchecked, and the cold values can be much lower still, as Si₃N₄'s was at 100 K.", "at_300_k_w_per_m_k": 0.703, "along_x_y_and_z_at_300_k_w_per_m_k": [0.688, 0.726, 0.694], "by_temperature_w_per_m_k": {"100 K": 0.408, "150 K": 0.528, "200 K": 0.61, "250 K": 0.665, "300 K": 0.703, "400 K": 0.748, "500 K": 0.773, "600 K": 0.787}}, "dielectric_response": {"method": "Perturbation theory in r²SCAN+rVV10 by our DFT code, on a shifted 2×2×2 mesh, with the ions' part from the harmonic modes at Γ. One soft mode can dominate that part in a cell.", "known_error": "These weren't themselves checked against measurements. In 356 oxide cells both constants were a median 2% above those of a method in VASP, whose static constant erred by about 25% against measured oxides. That one was 1.6 to 1.8 times too high for five of nine films with much La or Zr, and only 0.4 to 0.6 of the four highest measured constants, those of Nb₂O₅, SrTa₂O₆, LaLuO₃ and a bismuth borate.", "electronic_dielectric_constant": 4.06, "static_dielectric_constant": 13.7, "mean_born_charges_e": {"In": 3.25, "O": -2.05, "Si": 3.23}}, "notes_on_the_results": {"remarks": ["2 of the 6 melts showed Bragg peaks at first, and ended amorphous only when cooled again, faster."]}, "run_times": ["r²SCAN+rVV10 relaxation, perturbation theory with a field and Allen–Feldman sums in our DFT code (98 atoms): 606 s on 16 vCPUs (AMD EPYC)."]}